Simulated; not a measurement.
{"formula": "Fe3CoB4", "space_group": "Pm", "property": "electric field gradients and quadrupole couplings", "method": {"name": "r²SCAN", "program": "dft", "known_error": "In our tests on 74 crystals, none a known magnet or with a U, 83 quadrupole couplings lay typically 10% from the measured ones, but small ones can be far off, and in four salts with nearly degenerate d orbitals Fe's Mössbauer splittings were mostly 1.6 to 3 times too large."}, "notes": ["The gradients are for atoms at rest. Vzz is the tensor's principal value of largest size. A coupling is the size of eQVzz/h, for the isotope's tabulated quadrupole moment Q (Stone, IAEA, INDC(NDS)-0833, 2021). A site's number counts its element's sites in the structure's order.", "The gradients are those of the magnetic state, whose order, uneven filling of the orbitals or slight distortion can give a site a gradient or an asymmetry that the structure's symmetry forbids. Where it makes a site's atoms differ, the largest is given. An NQR line leaves out the hyperfine field of that order, which would split it.", "The remaining notes are on the crystal's structure and ground state.", "r²SCAN puts the magnetic metals Cr, Fe and Co too low in energy beside many of their compounds, so one that has been made can seem unstable, most of all where that element is among its competing phases.", "r²SCAN can give a metal moments that are too large, or that the real one lacks, and can choose the wrong order."], "caution": "Some of these results are doubtful; see the notes after them.", "values": {"sites": {"Fe1": {"Vzz_1e21_V_per_m2": -1.32, "asymmetry": 0.54}, "Fe2": {"Vzz_1e21_V_per_m2": -2.56, "asymmetry": 0.19}, "Fe3": {"Vzz_1e21_V_per_m2": -3.77, "asymmetry": 0.55}, "Co": {"Vzz_1e21_V_per_m2": -2.43, "asymmetry": 0.8, "isotope": "59Co", "quadrupole_coupling_size_MHz": 24.6, "highest_NQR_line_MHz": 4.92}, "B1": {"Vzz_1e21_V_per_m2": 0.25, "asymmetry": 0.74, "Vzz_axis": "at 72° to its shortest bond (to B)", "isotope": "11B", "quadrupole_coupling_size_MHz": 0.248, "highest_NQR_line_MHz": 0.135}, "B2": {"Vzz_1e21_V_per_m2": 0.17, "asymmetry": 0.74, "Vzz_axis": "at 81° to its shortest bond (to B)", "isotope": "11B", "quadrupole_coupling_size_MHz": 0.171, "highest_NQR_line_MHz": 0.093}, "B3": {"Vzz_1e21_V_per_m2": 0.14, "asymmetry": 0.96, "Vzz_axis": "at 64° to its shortest bond (to B)", "isotope": "11B", "quadrupole_coupling_size_MHz": 0.138, "highest_NQR_line_MHz": 0.079}, "B4": {"Vzz_1e21_V_per_m2": -0.16, "asymmetry": 0.13, "Vzz_axis": "along b", "isotope": "11B", "quadrupole_coupling_size_MHz": 0.153, "highest_NQR_line_MHz": 0.077}}}, "structure": {"cell": {"a": 4.012, "b": 2.949, "c": 5.389, "beta": 90.88}, "sites": [["Fe", "1a", 0, 0, 0], ["Fe", "1a", 0.2509, 0, 0.5112], ["Fe", "1b", 0.4905, 0.5, 0.8672], ["Co", "1b", 0.751, 0.5, 0.3609], ["B", "1a", 0.498, 0, 0.1586], ["B", "1a", 0.7544, 0, 0.6405], ["B", "1b", 0.2572, 0.5, 0.2259], ["B", "1b", 0.9825, 0.5, 0.715]], "relaxed_in": "r²SCAN", "starting_structure": "a calculated one from the Open Quantum Materials Database"}, "ground_state": {"method": "r²SCAN", "program": "dft", "energy_above_hull_meV_per_atom": 30, "magnetic_order": "antiferromagnetic"}, "notes_on_the_results": {"notes": ["By Löwdin's projections, B1's p orbital along the axis of Vzz holds 0.93 electrons, and the two across it 0.93 each on average; B2's p orbital along the axis of Vzz holds 0.94 electrons, and the two across it 0.92 each on average; B4's p orbital along the axis of Vzz holds 0.90 electrons, and the two across it 0.96 each on average. These counts move charge from anions to cations, so they compare only between sites with like neighbours, and to about 0.03 electron. In our tests an imbalance of under 0.2 electron followed the gradient poorly.", "At Fe1, Fe2, Fe3 and Co, a coarser mesh of k-points may change the gradient by up to a quarter, or by 0.04 × 10²¹ V/m² where it is small.", "Where the asymmetry is near 1, Vzz's sign and axis say little."]}, "run_times": {"this_property": ["r²SCAN single point with electric field gradients, 2 runs (16 atoms, spin-polarised): 72 s (648 k-points) and 1.9 min (1,440 k-points) on 16 vCPUs (AMD EPYC).", "r²SCAN single point (16 atoms, 648 k-points, spin-polarised): 94 s on 16 vCPUs (AMD EPYC).", "Together these used 75 vCPU-minutes."]}}